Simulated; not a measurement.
{"formula": "NbPd12Cu3", "space_group": "P4/mmm", "property": "electric field gradients and quadrupole couplings", "method": {"name": "r²SCAN", "program": "our DFT code", "known_error": "In our tests on 74 crystals, 83 quadrupole couplings of various elements lay typically 10% from the measured ones, and within 25% four times in five, though small ones can be far off."}, "notes": ["The gradients are for atoms at rest. Vzz is the tensor's principal value of largest size. A coupling is the size of eQVzz/h, for the isotope's tabulated quadrupole moment Q (Stone, IAEA, INDC(NDS)-0833, 2021). A site's number counts its element's sites in the structure's order."], "caution": "Some of these results are doubtful; see the notes after them.", "values": {"sites": {"Nb": {"Vzz_1e21_V_per_m2": -1.19, "asymmetry": 0.0, "isotope": "93Nb", "quadrupole_coupling_size_MHz": 9.2, "highest_NQR_line_MHz": 1.53}, "Pd1": {"Vzz_1e21_V_per_m2": -9.61, "asymmetry": 0.0, "isotope": "105Pd", "quadrupole_coupling_size_MHz": 153, "highest_NQR_line_MHz": 46.0}, "Pd2": {"Vzz_1e21_V_per_m2": 3.69, "asymmetry": 0.0, "isotope": "105Pd", "quadrupole_coupling_size_MHz": 59.0, "highest_NQR_line_MHz": 17.7}, "Pd3": {"Vzz_1e21_V_per_m2": 0.25, "asymmetry": 0.0, "isotope": "105Pd", "quadrupole_coupling_size_MHz": 3.96, "highest_NQR_line_MHz": 1.19}, "Pd4": {"Vzz_1e21_V_per_m2": -5.6, "asymmetry": 0.08, "isotope": "105Pd", "quadrupole_coupling_size_MHz": 89.4, "highest_NQR_line_MHz": 26.8}, "Pd5": {"Vzz_1e21_V_per_m2": 1.24, "asymmetry": 0.32, "isotope": "105Pd", "quadrupole_coupling_size_MHz": 19.7, "highest_NQR_line_MHz": 5.8}, "Cu1": {"Vzz_1e21_V_per_m2": 0.1, "asymmetry": 0.0, "Vzz_axis": "along c", "isotope": "63Cu", "quadrupole_coupling_size_MHz": 0.555, "highest_NQR_line_MHz": 0.277}, "Cu2": {"Vzz_1e21_V_per_m2": 0.18, "asymmetry": 0.0, "Vzz_axis": "along c", "isotope": "63Cu", "quadrupole_coupling_size_MHz": 0.966, "highest_NQR_line_MHz": 0.483}}}, "structure": {"cell": {"a": 3.886, "c": 15.306}, "sites": [["Nb", "1a", 0, 0, 0], ["Pd", "1c", 0.5, 0.5, 0], ["Pd", "1d", 0.5, 0.5, 0.5], ["Pd", "2h", 0.5, 0.5, 0.2528], ["Pd", "4i", 0, 0.5, 0.1265], ["Pd", "4i", 0, 0.5, 0.3773], ["Cu", "1b", 0, 0, 0.5], ["Cu", "2g", 0, 0, 0.2553]], "relaxed_in": "r²SCAN", "starting_structure": "a calculated one from the Alexandria database"}, "ground_state": {"method": "r²SCAN", "program": "our DFT code", "energy_above_hull_meV_per_atom": 41, "magnetic_order": "none"}, "notes_on_the_results": {"notes": ["At Cu1, a coarser mesh of k-points changes the gradient by 27%.", "By Löwdin's projections, Cu1's d orbitals hold 9.76 electrons, and dxy + dx²−y² − (dxz + dyz)/2 − dz² is 0.00, with z along the axis of Vzz; Cu2's d orbitals hold 9.78 electrons, and dxy + dx²−y² − (dxz + dyz)/2 − dz² is 0.00, with z along the axis of Vzz. These counts move charge from anions to cations, so they compare only between sites with like neighbours, and to about 0.03 electron. A positive imbalance makes Vzz more positive, but uneven p orbitals, which aren't counted, often outweigh it.", "The gradient at Pd1, Pd2, Pd3, Pd4 and Pd5 is what is left of large parts that cancel. In our repeats of gradients over 0.3 × 10²¹ V/m² that passed our other checks, our DFT code's and VASP's sizes differed by over a quarter at 3 of 36 sites of Pd and 12 of 55 of Pt.", "At Nb, Pd1, Pd2, Pd3, Pd4 and Pd5, a coarser mesh of k-points may change the gradient by up to a quarter, or by 0.04 × 10²¹ V/m² where it is small."]}, "run_times": {"this_property": ["Our DFT code, r²SCAN single point with electric field gradients (16 atoms, 768 k-points): 35 s on 16 vCPUs (Intel Xeon).", "Our DFT code, r²SCAN single point with electric field gradients (16 atoms, 392 k-points): 82 s on 4 vCPUs (Intel Xeon).", "Our DFT code, r²SCAN single point (16 atoms, 864 k-points): 50 s on 16 vCPUs (Intel Xeon).", "Together these used 28 vCPU-minutes."]}}